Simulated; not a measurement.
{"formula": "LaY4Sc2", "space_group": "P1", "property": "relaxed structure and formation energy", "method": {"name": "r²SCAN", "program": "dft", "known_error": "On alloys and other crystals with few anions or none in our tests, it missed measured formation enthalpies by 0.05 eV per atom and volumes by 1.5% on average. Its competing phases and elements may have used any of our builds. Put on one zero, their energies agreed within 0.13 meV per atom in nine of ten, but about one magnetic run in fifty ended in another state."}, "notes": ["A learned potential took the relaxation's first steps, and DFT finished it. No distortion of lower symmetry was looked for, except any that an order of spins or orbitals brings, so the crystal may be unstable against one.", "The hull is built from a list of measured and predicted phases of these elements, in the same method. Most of those were relaxed by a learned potential and then loosely by DFT, which in a few left the potential's cell as it was.", "In our tests the cohesive energies of 22 transition metals missed by 0.4 eV per atom on average, and a compound carries its elements' errors in proportion.", "The states at the Fermi level are averaged over about 0.1 eV.", "A label such as La1 counts that element's sites, in the structure's order.", "The formation energy is relative to double hcp La, hcp Y (ferromagnetic in r²SCAN, unlike the real metal; the moments lower that metal by about 40 meV per Y atom) and hcp Sc (ferromagnetic in r²SCAN, unlike the real metal; the moments lower that metal by about 40 meV per Sc atom).", "Our list of phases has no other structure of this formula, so none was compared."], "caution": "Some of these results are doubtful; see the notes after them.", "values": {"formation_energy_eV_per_atom": 0.082, "energy_above_hull_meV_per_atom": 82, "cohesive_energy_eV_per_atom": 3.99, "band_gap_eV": 0.0, "states_at_fermi_level_per_eV_per_atom": 1.11, "unenhanced_sommerfeld_coefficient_mJ_per_K2_per_mol_of_atoms": 2.62, "density_g_per_cm3": 4.37, "volume_Å3_per_atom": 31.71, "magnetic_order": "antiferromagnetic", "kind_of_order_is_decided_in_this_method": false, "net_moment_μB_per_formula_unit": 0.0, "dimensions_of_bonding": 3, "is_polar": true, "nearest_neighbours_Å": {"Y–Sc": 3.11, "Y–Y": 3.41, "La–Y": 3.49, "La–Sc": 3.5}, "neighbours": {"La1": "9 Y at 3.49 to 3.80 Å and 3 Sc (1 at 3.50, 1 at 3.52 and 1 at 3.58 Å) [anticuboctahedron]", "La2": "5 Sc at 3.50 to 3.74 Å and 8 Y at 3.57 to 3.93 Å", "Y1 and Y3": "5 Sc at 3.11 to 3.56 Å, 4 Y at 3.41 to 3.60 Å and 2 La at 3.54 to 3.57 Å", "Y2": "4 Sc (3 at 3.48 to 3.52 and 1 at 4.13 Å), 7 Y at 3.49 to 3.82 Å and 2 La at 3.75 and 3.89 Å", "Y4": "3 Sc (1 at 3.38, 1 at 3.44 and 1 at 3.72 Å), 7 Y at 3.41 to 3.56 Å and 2 La at 3.77 and 3.80 Å [anticuboctahedron]", "Y5": "3 Sc (1 at 3.27, 1 at 3.48 and 1 at 3.78 Å), 6 Y at 3.47 to 3.82 Å and 3 La (1 at 3.49, 1 at 3.52 and 1 at 3.64 Å) [anticuboctahedron]", "Y6": "7 Y at 3.49 to 3.71 Å, 4 Sc at 3.54 to 3.87 Å and 2 La at 3.78 and 3.93 Å", "Y7": "5 Sc at 3.26 to 3.67 Å, 5 Y at 3.53 to 3.76 Å and 2 La at 3.53 and 3.74 Å [cuboctahedron]", "Y8": "4 Sc (1 at 3.31, 1 at 3.58 and 2 at 3.59 Å), 6 Y at 3.46 to 3.58 Å and 2 La at 3.69 and 3.80 Å [anticuboctahedron]", "Sc1": "9 Y at 3.30 to 3.78 Å, 2 La at 3.50 and 3.74 Å and 1 Sc at 3.98 Å [cuboctahedron]", "Sc2": "9 Y at 3.11 to 3.59 Å, 1 Sc at 3.50 Å and 1 La at 3.58 Å", "Sc3": "7 Y at 3.40 to 4.13 Å, 3 Sc (1 at 3.41, 1 at 3.50 and 1 at 3.98 Å) and 3 La (2 at 3.50 and 1 at 3.58 Å)", "Sc4": "8 Y at 3.14 to 3.56 Å, 1 Sc at 3.41 Å and 2 La at 3.52 and 3.61 Å"}, "lowest_mixture_of_other_formulas": [{"formula": "Y", "share_of_atoms": 0.571}, {"formula": "Sc", "share_of_atoms": 0.286}, {"formula": "La", "share_of_atoms": 0.143}], "energy_above_that_mixture_meV_per_atom": 82}, "structure": {"cell": {"a": 6.992, "b": 8.552, "c": 8.785, "alpha": 115.63, "beta": 100.18, "gamma": 101.2}, "sites": [["La", "1a", 0, 0, 0], ["La", "1a", 0.2907, 0.6814, 0.5657], ["Y", "1a", 0.0126, 0.8357, 0.307], ["Y", "1a", 0.1119, 0.5617, 0.9072], ["Y", "1a", 0.3902, 0.4144, 0.1625], ["Y", "1a", 0.4074, 0.238, 0.4451], ["Y", "1a", 0.5077, 0.0085, 0.0341], ["Y", "1a", 0.6107, 0.5655, 0.8956], ["Y", "1a", 0.7007, 0.116, 0.7213], ["Y", "1a", 0.9052, 0.2523, 0.4425], ["Sc", "1a", 0.2105, 0.1397, 0.7296], ["Sc", "1a", 0.5179, 0.8322, 0.2983], ["Sc", "1a", 0.7821, 0.6673, 0.5434], ["Sc", "1a", 0.8796, 0.4118, 0.159]], "relaxed_in": "r²SCAN", "before_relaxation": {"source": "a calculated one from the Alexandria database", "space_group": "P1", "cell": {"a": 6.967, "b": 8.479, "c": 8.667, "alpha": 115.63, "beta": 99.99, "gamma": 101.24}, "sites": [["La", "1a", 0, 0, 0], ["La", "1a", 0.2905, 0.6888, 0.5676], ["Y", "1a", 0.0128, 0.8393, 0.3066], ["Y", "1a", 0.1116, 0.5659, 0.9002], ["Y", "1a", 0.3868, 0.4175, 0.1589], ["Y", "1a", 0.4042, 0.2406, 0.4396], ["Y", "1a", 0.5076, 0.0141, 0.0301], ["Y", "1a", 0.6113, 0.5687, 0.8936], ["Y", "1a", 0.704, 0.1206, 0.7213], ["Y", "1a", 0.903, 0.2519, 0.4347], ["Sc", "1a", 0.2117, 0.1417, 0.7294], ["Sc", "1a", 0.5148, 0.8355, 0.2945], ["Sc", "1a", 0.7796, 0.6696, 0.5411], ["Sc", "1a", 0.881, 0.4168, 0.1557]]}}, "notes_on_the_results": {"notes": ["The magnetic order is undecided, since the lowest states are too close to rank with confidence. DFT often gives a metal weak moments that the real one lacks, so this one's may not be real."]}, "run_times": {"relaxation_and_ground_state": ["The learned potential PET-MAD, first guess at the structure, which DFT may not use (14 atoms): 13 s on 4 vCPUs (AMD EPYC).", "r²SCAN single point, 52 runs: from 16 s (14 atoms, 112 k-points, light settings) to 12 min (28 atoms, 56 k-points, spin-polarised, light settings) on 16 vCPUs (AMD EPYC), summing to 3.5 h.", "r²SCAN relaxation, 4 runs (spin-polarised): from 2.5 min (14 atoms, 96 k-points, 2 steps) to 20 min (28 atoms, 48 k-points, 10 steps) on 16 vCPUs (AMD EPYC), summing to 31 min.", "r²SCAN single point with band energies (28 atoms, 126 k-points, bands at 132 k-points, spin-polarised): 9.4 min on 16 vCPUs (AMD EPYC).", "Together these used 67 vCPU-hours."]}}